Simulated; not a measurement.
{"formula": "Cd2TeSe", "space_group": "P-4m2", "property": "pair of antisites", "of": {"defect": "Cd and Te on each other's sites", "ends_as": "another defect, in which an exchanged atom lies far from the site that it was given", "charge": 0}, "method": {"name": "r²SCAN+rVV10 supercell, relaxed in a fixed cell", "program": "dft", "known_error": "It wasn't checked against measurement; in our tests larger cells changed it by up to 0.52 eV, and may change it by more where the two atoms aren't neighbours or leave their sites."}, "notes": ["Two nearby atoms of unlike elements, from among Cd and Te, were exchanged in a supercell of 64 atoms that repeats every 12.6 Å, and all atoms were relaxed in the fixed cell.", "Only the neutral defect was calculated, though in a crystal with a gap a charged one may cost less.", "The values leave out spin–orbit coupling.", "The remaining notes are on the crystal's structure and ground state.", "Without spin–orbit coupling, a narrow gap in r²SCAN+rVV10 of a compound of Sb, Te, Hg or Tl can be too wide as well as too narrow.", "With spin–orbit coupling a gap in r²SCAN+rVV10 is usually too narrow, so it needn't be nearer the real one than the gap without."], "structure": {"cell": {"a": 4.47, "c": 6.284}, "sites": [["Cd", "2g", 0, 0.5, 0.2679], ["Te", "1a", 0, 0, 0], ["Se", "1c", 0.5, 0.5, 0.5]], "relaxed_in": "r²SCAN+rVV10", "starting_structure": "a calculated one from the Materials Project"}, "values": {"energy_to_exchange_two_nearby_atoms_eV": 3.55}, "ground_state": {"method": "r²SCAN+rVV10", "program": "dft", "energy_above_hull_meV_per_atom": 15, "magnetic_order": "none"}, "notes_on_the_results": {"notes": ["The pair is Cd–Te (2.80 Å), whose exchange takes 3.55 eV.", "The exchanged Cd ends 1.5 Å from the site that it was given, so the energy is that of what the swap turns into, and not of a plain pair of antisites. The distances that shorten by 0.4 Å or more, to under 3.6 Å, are 1 Cd–Te from 4.47 to 2.92 Å, 1 Cd–Cd from 4.47 to 3.17 Å and 2 Cd–Te from 4.30 to 3.46 Å. In all, 1 Te and 3 Cd move by 0.6 to 1.5 Å.", "The crystal's gap in r²SCAN+rVV10 is 0.92 eV, and the swap leaves 2.0 electrons in it, about 0.4 eV above the valence band.", "A learned potential (PET-OMat) gave DFT its first guess. It also pushed the atoms around this pair to look for other minima, and the lowest that it reached in that way led DFT to the same energy as another starting structure."]}, "run_times": {"this_property": ["The learned potential PET-OMat, relaxations of a supercell with an antisite pair (64 atoms, 1 defect position): 46 s on 16 vCPUs (AMD EPYC).", "r²SCAN+rVV10 relaxation in a fixed cell, 3 runs (64 atoms, 9 k-points): from 76 s (5 steps) to 3.2 min (15 steps) on 16 vCPUs (AMD EPYC), summing to 7.1 min.", "r²SCAN+rVV10 single point, 5 runs (64 atoms): from 91 s to 2.0 min (both of those: 9 k-points, spin-polarised) on 16 vCPUs (AMD EPYC), summing to 9.2 min.", "r²SCAN+rVV10 single point, 2 runs (4 atoms): 11 s (144 k-points) and 12 s (432 k-points) on 4 vCPUs (Intel Xeon).", "Together these used 4.6 vCPU-hours.", "Its runs, timed or not, include those on the perfect crystal."]}}